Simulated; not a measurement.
{"formula": "MnTcCl6", "space_group": "C2", "property": "electric field gradients and quadrupole couplings", "method": {"name": "r²SCAN+U+rVV10 (U = 1.7 eV on Mn)", "program": "dft", "known_error": "In our tests on 74 crystals, none a known magnet or with a U, 83 quadrupole couplings lay typically 10% from the measured ones, but small ones can be far off, and in four salts with nearly degenerate d orbitals Fe's Mössbauer splittings were mostly 1.6 to 3 times too large."}, "notes": ["The gradients are for atoms at rest. Vzz is the tensor's principal value of largest size. A coupling is the size of eQVzz/h, for the isotope's tabulated quadrupole moment Q (Stone, IAEA, INDC(NDS)-0833, 2021). A site's number counts its element's sites in the structure's order.", "The gradients are those of the magnetic state, whose order, uneven filling of the orbitals or slight distortion can give a site a gradient or an asymmetry that the structure's symmetry forbids. Where it makes a site's atoms differ, the largest is given. An NQR line leaves out the hyperfine field of that order, which would split it.", "The remaining notes are on the crystal's structure and ground state.", "r²SCAN+U+rVV10 can choose the wrong magnetic order, or give one to a crystal that really has none."], "caution": "The crystal's structure or ground state is in some doubt; see the notes after the results.", "values": {"sites": {"Mn": {"Vzz_1e21_V_per_m2": 0.98, "asymmetry": 0.43, "isotope": "55Mn", "quadrupole_coupling_size_MHz": 7.79, "highest_NQR_line_MHz": 2.26}, "Tc": {"Vzz_1e21_V_per_m2": -0.62, "asymmetry": 0.48, "isotope": "99Tc", "quadrupole_coupling_size_MHz": 1.93, "highest_NQR_line_MHz": 0.316}, "Cl1": {"Vzz_1e21_V_per_m2": 13.1, "asymmetry": 0.68, "Vzz_axis": "towards a neighbouring Tc", "isotope": "35Cl", "quadrupole_coupling_size_MHz": 25.9, "highest_NQR_line_MHz": 13.9}, "Cl2": {"Vzz_1e21_V_per_m2": 13.2, "asymmetry": 0.65, "Vzz_axis": "towards a neighbouring Tc", "isotope": "35Cl", "quadrupole_coupling_size_MHz": 26.0, "highest_NQR_line_MHz": 13.9}, "Cl3": {"Vzz_1e21_V_per_m2": 13.1, "asymmetry": 0.66, "Vzz_axis": "towards a neighbouring Tc", "isotope": "35Cl", "quadrupole_coupling_size_MHz": 25.8, "highest_NQR_line_MHz": 13.8}}}, "structure": {"cell": {"a": 6.216, "b": 10.744, "c": 6.134, "beta": 109.64}, "sites": [["Mn", "2a", 0, 0, 0], ["Tc", "2a", 0, 0.6674, 0], ["Cl", "4c", 0.2266, 0.8244, 0.2406], ["Cl", "4c", 0.2387, 0.514, 0.2384], ["Cl", "4c", 0.2337, 0.6641, 0.7659]], "relaxed_in": "r²SCAN+U+rVV10 (U = 1.7 eV on Mn)", "starting_structure": "a guess, made by putting other elements into another crystal's structure, and relaxing or resizing it with learned potentials"}, "ground_state": {"method": "r²SCAN+U+rVV10", "program": "dft", "energy_above_hull_meV_per_atom": 0, "magnetic_order": "antiferromagnetic"}, "notes_on_the_results": {"notes": ["By Löwdin's projections, Cl1's p orbital along the axis of Vzz holds 1.65 electrons, and the two across it 1.88 each on average; Cl2's p orbital along the axis of Vzz holds 1.65 electrons, and the two across it 1.89 each on average; Cl3's p orbital along the axis of Vzz holds 1.65 electrons, and the two across it 1.88 each on average. These counts move charge from anions to cations, so they compare only between sites with like neighbours, and to about 0.03 electron. In our tests such counts followed large changes of a gradient, but not always those of about 10%.", "The remaining notes are on the crystal's structure and ground state.", "The crystal has moments on Tc, which has no U, and in our tests on such compounds the gap in r²SCAN+U+rVV10 was typically a third of HSE06's."]}, "run_times": {"this_property": ["r²SCAN+U+rVV10 single point with electric field gradients (16 atoms, 108 k-points, spin-polarised): 43 s on 16 vCPUs (Intel Xeon).", "r²SCAN+U+rVV10 single point (16 atoms, 108 k-points, spin-polarised): 43 s on 16 vCPUs (Intel Xeon).", "Together these used 23 vCPU-minutes."]}}